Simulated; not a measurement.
{"formula": "CdAlAsSe", "space_group": "R3m", "property": "shifts of the vibrations at Γ with pressure", "method": {"name": "harmonic modes at Γ, from force constants by displacements in r²SCAN+rVV10, in cells with 2% less and more volume, with the shape and atoms relaxed", "program": "The DFT code, with our own scripts for the modes and their slopes", "known_error": "In our tests on 14 insulators without moments, half of 62 measured slopes, all under 10 cm⁻¹ per GPa, were met within 0.4, and nine in ten within 1.1."}, "notes": ["A Grüneisen parameter is −d ln ν/d ln V, and a slope is that times the frequency over the bulk modulus, both at zero pressure and 0 K.", "In our tests, two codes' Grüneisen parameters differed by up to 0.15 for lines above 170 cm⁻¹, and mostly by up to 0.4 for those from 90 to 150, and none under 90 was compared. For a line near 90 cm⁻¹ that pressure softens fast, they were −5.9 and −4.4.", "Polar modes are taken at their transverse frequencies.", "The remaining notes are on the crystal's structure and ground state.", "The gap in r²SCAN+rVV10 is typically 20 to 30% too narrow, by our tests."], "values": {"highest_mode_slope_cm-1_per_GPa": 5.7, "highest_mode_gruneisen_parameter": 1.06, "least_gruneisen_parameter_of_modes_from_50_cm-1": -2.2, "modes": [{"frequency_cm-1": 50, "symmetry": "E", "allowed_in": "Raman and infrared", "gruneisen_parameter": -2.2, "slope_cm-1_per_GPa": -1.7, "kinetic_energy_and_motion": "As 48%, Cd 27%, Al 17%"}, {"frequency_cm-1": 169, "symmetry": "E", "allowed_in": "Raman and infrared", "gruneisen_parameter": 1.4, "slope_cm-1_per_GPa": 3.8, "kinetic_energy_and_motion": "Se 64%, Cd 35%"}, {"frequency_cm-1": 171, "symmetry": "A1", "allowed_in": "Raman and infrared", "gruneisen_parameter": 1.27, "slope_cm-1_per_GPa": 3.4, "kinetic_energy_and_motion": "Se 49%, Cd 46%"}, {"frequency_cm-1": 212, "symmetry": "A1", "allowed_in": "Raman and infrared", "gruneisen_parameter": 1.29, "slope_cm-1_per_GPa": 4.2, "kinetic_energy_and_motion": "As 72%, Cd 16%"}, {"frequency_cm-1": 344, "symmetry": "E", "allowed_in": "Raman and infrared", "gruneisen_parameter": 1.47, "slope_cm-1_per_GPa": 7.8, "kinetic_energy_and_motion": "Al 74%, As 26%; stretches Al–As"}, {"frequency_cm-1": 348, "symmetry": "A1", "allowed_in": "Raman and infrared", "gruneisen_parameter": 1.06, "slope_cm-1_per_GPa": 5.7, "kinetic_energy_and_motion": "Al 86%; stretches Al–Se"}], "bulk_modulus_GPa": 65, "percent_change_of_axes_for_1_percent_of_volume": {"a": 0.36, "c": 0.28}}, "structure": {"cell": {"a": 4.104, "c": 20.663}, "sites": [["Cd", "3a", 0, 0, 0], ["Al", "3a", 0, 0, 0.4935], ["As", "3a", 0, 0, 0.1254], ["Se", "3a", 0, 0, 0.6105]], "relaxed_in": "r²SCAN+rVV10", "starting_structure": "a calculated one, made by putting other elements into a structure from the Materials Project or the Crystallography Open Database and relaxing it with the learned potential PET-OMat"}, "ground_state": {"method": "r²SCAN+rVV10", "program": "dft", "energy_above_hull_meV_per_atom": 11, "magnetic_order": "none"}, "notes_on_the_results": {"notes": ["A separate calculation of its harmonic spectrum, by frozen waves, found no imaginary mode at its own wavevectors."]}, "run_times": {"this_property": ["r²SCAN+rVV10 relaxation in a fixed cell, 5 runs (4 atoms, 400 k-points): from 11 s (1 step) to 26 s (3 steps) on 4 vCPUs (AMD EPYC), summing to 1.7 min.", "r²SCAN+rVV10 finite-difference Γ-point phonons with their ground state, 3 runs (4 atoms, 196 k-points): 18 to 20 s each on 16 vCPUs (AMD EPYC), summing to 56 s.", "Together these used 22 vCPU-minutes."]}}